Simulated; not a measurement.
{"film": "amorphous In₂O₃", "defect": "one F in place of an O", "series": "F atoms in place of O in amorphous In₂O₃, from site to site", "method": "Plane-wave PAW DFT in our DFT code, at the one k-point (¼, ¼, ¼) and at the film's own fixed lattice. r²SCAN found the structures, with the middle of a smooth cutoff at 330 eV in the searches and then at 540 eV. HSE06, DD-PBE0 and HISS are single points at those structures, at 510 eV. DD-PBE0 has 1/ε∞ = 0.243 of exact exchange, by the film's calculated ε∞, and HISS is a double range-separated hybrid. An even number of electrons was relaxed without spin, and then tested for a lower magnetic state in r²SCAN, but not in the hybrids. \"HSE06, relaxed\" is no single point, but has each structure converged again in HSE06. At each charge DFT relaxed starting structures about the site. Where a first round of those gave a form of the wanted sort, with an even number of electrons, a learned potential proposed more. The lowest form of that sort was taken, which needn't be the lowest in the cell. Where hops were searched, it then settled, step by step, into any lower minimum that it reaches with its charge kept, either over less than 0.2 eV or, if that minimum is no hop away, by a way no higher than its lowest hop. The film wasn't annealed about it. At +1 it's the ion F⁻ at the chosen O's site, or within 2.5 Å of it. At −1, r²SCAN searched for a form that traps two further electrons on metals, of which one lies within 4.2 Å of that site or of the ion. Where there is none, or the level (+1/−1) lies over the conduction edge, it's a shallow donor as far as this search shows, and any such trap is at most metastable. Its starts had the ion at or beside its site, so that form and level are for an ion that has had no time to diffuse away. Parting into a neutral vacancy and a distant ion is often lower, and is estimated apart, where both were calculated. That adds the vacancy's formation energy to that of the added ion that is its cell's lowest in r²SCAN, with no interaction or barrier. Charge 0 wasn't searched, since all three traps of one electron that we tested gave it to the band in a larger cell. A formation energy has the Fermi level at the same method's conduction edge, counts F from ½F₂ and O from ½O₂ at rest, and has Kumagai and Oba's correction for a charge's images. A level (q/q′) is the Fermi level at which those charges' lowest forms tie. Unless they say otherwise, levels are counted from the same method's conduction edge in the perfect cell, with its atoms at rest, so a positive one is in the band. The valence edge is that cell's highest filled level, and a level under it means that the holes would rather be in the band. Two charges' forms may lie at different places, and what is calculated from both then includes the energy of that move. The edges are from a 2×2×2 mesh through Γ. Electrons that spread over more than a quarter of the atoms are the band's, and give no value. Atoms' charges and spins, lengths and harmonic wavenumbers are r²SCAN's, the last with all but the defect's own atoms held. A free energy adds the ideal gases, those atoms' modes and an O₂'s spin states, less the chosen O's three modes for each O of the film that those atoms include or replace, and no other change in the film's vibrations or edges. To see whether the glass itself had relaxed, each of r²SCAN's forms was undone and relaxed, which can miss a gain. A form one hop away wasn't, and may include one. It's the end of a hop that was recorded, and others may end lower. In, Ga and Zn count as bonded to O, F or N within 2.65, 2.35 and 2.5 Å, and to Cl within 0.35 more. Two anions are bonded within 2.1 Å, or 2.3 with Cl. A metal's count of O leaves out an added O₂. Its bond to O is broken or made if it passes that length by 0.15 Å on both sides. Coordinates are in Å from the middle of the defect's anions, or from the O that has most of a lone hole, as are a form's distances to the chosen site and to other forms. The film's change leaves out any atom that is added or taken out, with its bonds.", "film's_making": "The film is modelled by 7 cubic, periodic and stoichiometric cells of 180 atoms, with no surface and no hydrogen of their own. A learned potential cooled each from a melt, at 30 K/ps from 1,900 to 700 K, at no pressure. Most compositions were cooled more slowly, but those like this one then tend to crystallise. 5 more of this film's cells were dropped for beginning to crystallise. r²SCAN relaxed the cells to zero pressure, though a cube keeps a shear stress of about 1 GPa, and aged them: it put a vacancy (neutral, and +2) or a proton at each O, or a hydride beside each metal atom, relaxed, undid that and relaxed again, and kept any form that was over 0.04 eV lower with no O–O or metal–metal bond. A wider search can still find lower ones. A sputtered or ALD film isn't made so, and its structure may differ.", "known_errors": "At 30 sites of ten such defects in three compositions, r²SCAN's search was repeated with up to twice the starts and other random shakes. Of their 55 forms, 51 kept their energy within 0.05 eV. The other four differed by 0.3 to 0.5 eV (20 to 35% of r²SCAN's mean gap), two each way, so a search can miss a lower form. The two that fell were among the five traps beside F or Cl, so the level (+1/−1) may well be too high, there by 0.15 eV. In cells four times as large, relaxed again in r²SCAN at the lower cutoff and with no new search, 55 formation energies moved by 0.13 eV, and 39 levels by 0.12 (root mean squares; both about 9% of that gap). Those of charged added O, of two holes and of two trapped electrons moved by up to 0.5. At the same structures, 16 r²SCAN levels differed in VASP by 0.04 eV, and 47 formation energies by 0.08 (root mean squares; 3 and 6% of that gap). From each method's conduction edge, 27 two-electron levels of added O, and of N, F or Cl in an O's place, lay on average 0.60 eV higher in r²SCAN than in the RPA with G₀W₀'s edge, and 0.42 higher in HSE06 (20 and 14% of G₀W₀'s gap). DD-PBE0's and HISS's differed from the RPA's by 2 and 4% of it (root mean squares).", "lab_check": "No energy or level of this defect in an amorphous film was compared with a measurement, so those and their trends with composition are unchecked. In crystals, the enthalpies of making ZnF₂ and GaF₃ from their metals' oxides and F₂, with O₂ given off, were compared with measured ones, at 298 K and with r²SCAN's harmonic modes. HSE06's were 2.5% off (0.05 eV for each F; a root mean square), within our bar of 0.2 eV, r²SCAN's and DD-PBE0's 3%, and HISS's 6%. In crystalline In₂O₃ and ZnO, r²SCAN's search found no form that traps further electrons. That agrees with measured films of In₂O₃ and (Mg,Zn)O, in which F is a shallow donor, though most of their F gives no carrier. HSE06's gap of amorphous InGaZnO₄ is 21% under measured ones, and DD-PBE0's and HISS's are 8 to 9% over.", "cell": {"atoms": "In72 O108", "side_Å": 13.45, "film's_density_g/cm³": 6.77}, "site": "cell 6, site 78 (In4), an O that was chosen at random, apart from its cell's others", "that_O_in_the_perfect_film": {"its_metals_(and_how_many_O_each_has)": "In at 2.12 Å (5 O), In at 2.13 Å (5 O), In at 2.26 Å (6 O), In at 2.36 Å (6 O)", "Bader_charge_e": -1.29, "electron's_potential_energy_over_the_mean_at_O_eV": -0.25, "atoms_within_3.5_Å_of_it_xyz": "O 0.00 0.00 0.00; In -1.23 -0.31 -1.70; In -0.36 -0.50 2.04; In 1.86 -0.97 -0.83; In 0.96 2.15 0.03; O 0.70 1.42 2.23; O 0.75 -0.44 -2.65; O 2.69 0.88 0.10; O -0.05 2.37 -1.74; O 0.76 -2.83 -0.73; O 1.57 -1.29 2.32; O -1.81 -2.03 1.65; O -2.40 -1.97 -0.90; O -2.81 1.02 -1.67"}, "cell's_gap_eV": {"r²SCAN": 0.92, "HSE06": 1.88, "DD-PBE0": 2.5, "HISS": 2.83, "HSE06, relaxed": 1.95}, "calculated_static_permittivity_in_the_correction": 15.9, "charges": [{"charge": "+1", "starting_structures": "26", "it_is": "a fluoride ion", "its_anions": [{"atom": "F", "its_metals_(and_how_many_O_each_has)": "In at 2.19 Å (4 O), In at 2.26 Å (4 O), In at 2.44 Å (5 O)", "Bader_charge_e": -0.81}], "from_the_chosen_site_Å": 0.26, "film's_change": {"furthest_move": "O by 0.29 Å"}, "atoms_within_3.5_Å_xyz": "F 0.00 0.00 0.00; In -1.15 -0.09 -1.86; In -0.22 -0.42 2.21; In 2.07 -0.85 -0.97; O 0.80 1.59 2.03; In 1.19 2.51 -0.01; O 0.85 -0.24 -2.65; O 0.91 -2.63 -0.79; O 2.74 1.02 -0.05; O -1.72 -1.78 1.61; O -2.24 -1.73 -0.98; O 1.73 -1.09 2.23; O 0.08 2.54 -1.72; In -0.98 -3.19 0.08; O -2.69 1.24 -1.70", "its_own_atoms'_wavenumbers_cm⁻¹": [372, 227, 186], "formation_energy_eV": {"r²SCAN": -1.53, "HSE06": -1.37, "DD-PBE0": -1.09, "HISS": -1.0, "HSE06, relaxed": -1.34}, "of_which_the_images'_correction_in_r²SCAN_eV": 0.09, "to_add_for_a_free_energy_eV": {"against": "1 bar of F₂ and 0.2 bar of O₂"}}, {"charge": "−1", "starting_structures": "41, of which 31 shared their charge with a band, or had no bond to hold it", "it_is": "a fluoride ion, with two electrons trapped near it", "its_anions": [{"atom": "F", "its_metals_(and_how_many_O_each_has)": "In at 2.16 Å (5 O), In at 2.19 Å (4 O), In at 2.63 Å (5 O)", "Bader_charge_e": -0.81}], "trapped_electrons": {"of_the_highest_filled_level": "In with 3 O has 20% (and gains 0.70 e), In with 5 O has 11% (and gains 0.35 e)", "closest_of_those_metals": "In–In at 3.19 Å, against 3.77 in the perfect film"}, "from_the_chosen_site_Å": 0.31, "film's_change": {"furthest_move": "O by 2.64 Å", "move_over_0.5_Å": "7 O and 2 In", "bonds_broken": "5 In–O", "bonds_made": "3 In–O"}, "atoms_within_3.5_Å_xyz": "F 0.00 0.00 0.00; In -1.05 -0.42 -1.84; In -0.03 -0.58 2.12; In 2.14 -0.95 -1.19; O 1.10 1.47 1.91; O 0.52 -2.33 -1.24; In 1.33 2.41 -0.06; O 0.93 -0.12 -2.77; O 2.84 0.90 -0.23; O -1.77 -1.85 1.63; O 0.19 2.58 -1.73; O 1.91 -1.24 2.19; O -2.35 -1.92 -1.00; O -2.52 1.04 -1.70; In -0.98 -3.24 0.00", "its_own_atoms'_wavenumbers_cm⁻¹": [407, 225, 162], "trapped_electrons'_Kohn–Sham_level_from_the_conduction_edge_eV": {"r²SCAN": -0.26, "HSE06": -0.75, "DD-PBE0": -1.35, "HISS": -1.26, "HSE06, relaxed": -0.77}, "formation_energy_eV": {"r²SCAN": 2.42, "HSE06": 2.32, "DD-PBE0": 2.05, "HISS": 2.25, "HSE06, relaxed": 2.29}, "of_which_the_images'_correction_in_r²SCAN_eV": 0.03, "to_add_for_a_free_energy_eV": {"against": "1 bar of F₂ and 0.2 bar of O₂"}}], "between_the_charges'_forms_in_r²SCAN_Å": {"+1 and −1": 0.2}, "levels_from_the_conduction_edge_eV": {"(+1/−1)": {"r²SCAN": 1.97, "HSE06": 1.85, "DD-PBE0": 1.57, "HISS": 1.62, "HSE06, relaxed": 1.82}}, "stablest_of_these_charges_at_the_conduction_edge,_before_any_hop": {"r²SCAN": "+1", "HSE06": "+1", "DD-PBE0": "+1", "HISS": "+1", "HSE06, relaxed": "+1"}, "those_methods_agree_on_it": true, "formation_energy_of_this_site's_bare_vacancy,_before_any_settling_elsewhere,_by_charge_eV": {"+2": {"r²SCAN": 2.83, "HSE06": 2.84, "DD-PBE0": 3.4, "HISS": 3.99, "HSE06, relaxed": 2.88}, "0": {"r²SCAN": 3.56, "HSE06": 3.29, "DD-PBE0": 3.3, "HISS": 3.79, "HSE06, relaxed": 3.28}}, "energy_of_filling_it_from_½F₂,_with_electrons_at_the_conduction_edge_eV": {"from charge 0 to +1": {"r²SCAN": -5.09, "HSE06": -4.66, "DD-PBE0": -4.4, "HISS": -4.79, "HSE06, relaxed": -4.63}, "from charge +2 to +1": {"r²SCAN": -4.36, "HSE06": -4.21, "DD-PBE0": -4.49, "HISS": -4.99, "HSE06, relaxed": -4.22}}, "if_it_parts_into_that_vacancy_and_a_distant_ion": {"added_ions_compared_in_this_cell": 2, "formation_energy_of_the_lowest_at_−1_eV": {"r²SCAN": -3.31, "HSE06": -3.3, "DD-PBE0": -3.58, "HISS": -4.16, "HSE06, relaxed": -3.32}, "its_sum_with_the_neutral_vacancy's_eV": {"r²SCAN": 0.24, "HSE06": -0.01, "DD-PBE0": -0.28, "HISS": -0.38, "HSE06, relaxed": -0.03}, "that_sum_over_the_searched_form_at_−1_eV": {"r²SCAN": -2.17, "HSE06": -2.33, "DD-PBE0": -2.33, "HISS": -2.62, "HSE06, relaxed": -2.32}, "level_(+1/−1)_with_that_sum,_from_the_conduction_edge_eV": {"r²SCAN": 0.89, "HSE06": 0.68, "DD-PBE0": 0.41, "HISS": 0.31, "HSE06, relaxed": 0.65}}, "notes": ["At charge −1, in r²SCAN, the highest filled level lies over the conduction edge or within 0.3 eV of it, so in a larger cell the band may take its electrons.", "In r²SCAN, HSE06, DD-PBE0, HISS and relaxed HSE06 it's a shallow donor here, unless the ion can leave its site behind, and this form at −1 is at most metastable."], "note_on_the_runs": "A run of rough relaxations has up to four, with the time of all and the steps of the longest.", "run_times": ["rough r²SCAN relaxations of a search, in our DFT code, 28 runs (180 atoms): 107 to 3,000 s each on 4 vCPUs (AMD EPYC, Intel Xeon).", "relaxations with a learned potential, and not DFT (180 atoms): 6 s on one shared H100.", "r²SCAN relaxation and single point, in our DFT code, 3 runs (180 atoms): 246 to 363 s each on 8 vCPUs (AMD EPYC, Intel Xeon).", "single points in HSE06, DD-PBE0, HISS, with the search for lower states, in our DFT code, 2 runs (180 atoms): 61 to 66 s each on one H100.", "HSE06 relaxation and single point, in our DFT code, 2 runs (180 atoms): 23 to 37 s each on one H100.", "r²SCAN force constants by finite differences, in our DFT code, 3 runs (180 atoms): 253 to 383 s each on 8 vCPUs (AMD EPYC, Intel Xeon).", "the molecule F₂ in each method, with its modes, in our DFT code (2 atoms): 136 s on 8 vCPUs (AMD EPYC).", "the molecule O₂ in each method, in our DFT code (2 atoms): 53 s on one H200.", "rough r²SCAN relaxations of a search, in our DFT code (180 atoms): 38 s on 8 vCPUs (AMD EPYC).", "r²SCAN relaxation and single point, in our DFT code (180 atoms): 14 s on one H200.", "single points in HSE06, DD-PBE0, HISS, with the search for lower states, in our DFT code (180 atoms): 45 s on one H200.", "HSE06 relaxation and single point, in our DFT code (180 atoms): 21 s on one H200.", "single points in r²SCAN, HSE06, DD-PBE0, HISS, with the search for lower states, in our DFT code (180 atoms): 143 s on one H200.", "single points in HSE06, with the search for lower states, in our DFT code (180 atoms): 47 s on one H200."]}